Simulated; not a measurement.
{"title": "Si₂H₅* → SiH₂* + SiH₃*, at the two atoms of one dimer (Ge–Si₂H₅ and Ge–H) on Si(001)-2×1, with its top layer of Ge", "sort": "decomposition of an adsorbed fragment", "process": "epitaxy on Si from the vapour, or its doping, pretreatment or contamination", "equation": "Si₂H₅* → SiH₂* + SiH₃*", "surface": "Si(001)-2×1, with its top layer of Ge: rows of dimers, eight to a cell. It is clean but for the reacting site. The site is the two atoms of one dimer (Ge and Ge), of which the first bears Si₂H₅ and the second H. In the equation, * marks a group on the surface.", "series": [{"series": "decomposition of an adsorbed fragment, as the reaction changes (crystal: Si; face: (001)-2×1; cover of the other sites: none; site: the two atoms of one dimer; other atom's group: H; top layers: with its top layer of Ge)", "what_changes": "the reaction", "here": "Si₂H₅* → SiH₂* + SiH₃*, at the two atoms of one dimer (Ge–Si₂H₅ and Ge–H)"}, {"series": "decomposition of an adsorbed fragment, as the top layers change (reaction: Si₂H₅* → SiH₂* + SiH₃*; crystal: Si; face: (001)-2×1; cover of the other sites: none; site: the two atoms of one dimer; other atom's group: H)", "what_changes": "the top layers", "here": "with its top layer of Ge, at the two atoms of one dimer (Ge–Si₂H₅ and Ge–H)"}], "method": {"slab": "The slab has 7 atomic layers, and was built at the bulk's r²SCAN+rVV10 lattice constants. Its lowest two layers are held, as is the underside's ending of H. The top's reconstruction and cover were chosen, and weren't tested against others. For this record DFT relaxed all but the 64 held atoms of the slab's 152 (Ge₁₆Si₉₈H₃₈), in a periodic cell of 15.37 by 15.37 Å at 90° (2.36 nm²) that is 25 Å high.", "dft": "Plane-wave PAW DFT in our DFT code, with a cutoff of 510 eV (around which the plane waves fade out), the single k-point (0.25, 0.25), Gaussian smearing of 0.02 eV and a dipole correction. Structures were converged on r²SCAN+rVV10's own forces, to 0.03 eV/Å unless a doubt says otherwise, by our optimiser, in which a learned potential only chooses the next point. Each energy is then a single point with a search for lower electronic states, magnetic ones included. The values in HSE06-D3(BJ), rev-vdW-DF2 and RPBE are such single points on r²SCAN+rVV10's structures, and not those methods' own minima or saddles. RPBE has no dispersion term, so can put a state that dispersion binds, as it does a large adsorbed molecule, far too high.", "search": "Paths were searched with the potential PET-MAD (PET-MAD-S 1.6, learned from r²SCAN without spin), with D3(BJ) added. From 13 choices of reacting atoms it relaxed 137 poses with the bonds half made, tried to climb from 28 of them to saddles, and drove the bonds from 10 other starts, and found 8 paths, repeats included. The choices were of these sorts: the group's SiH₃ moves to a surface Ge atom that is two bonds from its site, and its Si atom bonds to a surface Ge atom that is bonded to its site; the group's SiH₃ moves to a surface Ge atom that is two bonds from its site, and its Si atom bonds to a surface Ge atom that is two bonds from its site; the group's SiH₃ moves to a surface Ge atom that is two bonds from its site, and its Si atom bonds to a surface Ge atom that is three or more bonds from its site; the group's SiH₃ moves to a surface Ge atom that is three or more bonds from its site, and its Si atom bonds to a surface Ge atom that is bonded to its site; the group's SiH₃ moves to a surface Ge atom that is three or more bonds from its site, and its Si atom bonds to a surface Ge atom that is two bonds from its site; the group's SiH₃ moves to a surface Ge atom that is three or more bonds from its site, and its Si atom bonds to a surface Ge atom that is three or more bonds from its site. 3 of the lowest paths were then tried in DFT. The record gives one that runs downhill from the gas if there is one, and otherwise the lowest, preferring those without side reactions. Each saddle has a negative curvature in DFT, and was followed down on both sides. A lower path, or another reaction altogether, may exist.", "zero_point_terms": "They are harmonic, from the vibrations of 16 atoms at and around the reacting bonds, with all the others held. Each is for r²SCAN+rVV10's own states, and needn't suit a method whose value is between others.", "warnings": "The optimiser's points go through the program's interface for dynamics, which can warn of a trajectory's energy whenever the search jumps to an unrelated structure. A real change of electronic state at a given structure shows against its single point, and is then listed as a doubt."}, "known_errors": ["This sort of step missed our check against measurements. Against a barrier that we estimated from the measured lifetime of SiH₃ on Si(001) and an assumed prefactor, with zero-point terms added and the lowest of our mechanisms, r²SCAN+rVV10 was 0.34 eV too low (36% of its size). On the same structures the error was 0.34 eV (37%) in HSE06-D3(BJ), 0.53 eV (56%) in rev-vdW-DF2, 0.40 eV (43%) in RPBE.", "In 94 random steps of this kind, a second search with two to four times the tries found a path more than 0.1 eV lower, or one with no barrier, in 6, where barriers averaged 1.0 eV. Six slower ones hadn't ended, and neither search can find a mechanism that wasn't among its routes.", "On our structures, mostly of non-metals, VASP's single points repeated 133 of r²SCAN+rVV10's barriers to 0.008 eV on average (1% of their mean size), and 159 reaction energies to 0.012 eV (1%). A finer k-mesh moved such values by under 0.01 eV on average (under 1%), and by 0.17 eV at most.", "Energies are electronic ones, extrapolated to no smearing, with no zero-point, thermal or entropy terms and no spin–orbit coupling. They hold for this slab and coverage, and the slab's size wasn't varied for this case."], "doubts": ["Some of these results are doubtful; see the notes after them."], "reacting_bonds": {"site_and_mechanism": "the group's SiH₃ moves to a surface Ge atom that is three or more bonds from its site, and its Si atom bonds to a surface Ge atom that is two bonds from its site", "bonds_to_form": ["Si147–Ge10", "Si146–Ge15"], "bonds_to_break": ["Si146–Si147"]}, "outcome": "One saddle was found on the path.", "values": [{"quantity": "barrier"}, {"quantity": "reverse barrier"}, {"quantity": "reaction energy", "definition": "The energy of the path's end less that of the surface before the step. It's negative where the step releases energy. The product is the minimum in which this path ends, relaxed again from a start with unpaired spins, and may not be the lowest.", "eV": {"r²SCAN+rVV10": 0.16, "HSE06-D3(BJ)": 0.3, "rev-vdW-DF2": 0.51, "RPBE": 0.56}, "agreement": "The slab's 3 methods with dispersion agree on the sign, and span 0.35 eV, or 219% of r²SCAN+rVV10's value. RPBE, without dispersion, has the same sign as r²SCAN+rVV10.", "zero_point_term_to_add_eV": {"r²SCAN+rVV10": 0.02}}, {"quantity": "reaction energy to the lowest product found", "definition": "The same equation's energy, to the lowest product of a separate search over sites and conformers, which a learned potential proposed and DFT relaxed. No path to that product was calculated. This case's series take this value. Its route or site, before it relaxed: the group's SiH₃ moves to a surface Ge atom that is three or more bonds from its site, and its Si atom bonds to a surface Ge atom that is two bonds from its site. In it Ge7 is bonded to Si23, Si146, Si19 and Ge8; Ge8 is bonded to Si147, Si24, Si20 and Ge7; Si146 is bonded to H151, H152, Ge11 and Ge7; Si147 is bonded to H149, H150, H148 and Ge8.", "eV": {"r²SCAN+rVV10": -0.46, "HSE06-D3(BJ)": -0.4, "rev-vdW-DF2": -0.3, "RPBE": -0.35}, "agreement": "The slab's 3 methods with dispersion agree on the sign, and span 0.16 eV, or 35% of r²SCAN+rVV10's value. RPBE, without dispersion, has the same sign as r²SCAN+rVV10."}], "notes": ["The search met a form of the surface 0.05 eV below the one that it began from, and energies count from the lower. A state that doesn't share that form may be too high by about as much.", "HSE06-D3(BJ)'s values are less sure, since the program warned of the surface before the step (dispersion reference change)."], "states": {"about": "All of these are r²SCAN+rVV10's, unless a key names another method. An atom's number is its place in the cell, and a bonded neighbour is any atom within about 1.3 times the sum of the covalent radii, which at a saddle can be a mere contact. Energies count from the surface before the step, with any arriving gas far away. An imaginary wavenumber is from DFT's curvature along a direction that the optimiser's model gave, so its size is a lower limit. Stiff vibrations are the harmonic ones above 1300 cm⁻¹, of the atoms around the reacting bonds alone. Bader's charges are left out where their basins were doubtful, and on a slab with covalent bonds between like atoms, where their signs can mislead. Löwdin's are on another scale, and are too positive by the electrons that their orbitals miss, as their mean shows. Atoms' moments are Hirshfeld's. A slab's gap and edges are those of the whole thin slab at its k-points, surface states and underside included, so they aren't the material's own. Those points omit Γ, so they can overstate even the slab's gap, and serve only to compare states. The dipole is the whole cell's, and is positive where its positive end is on top.", "in_order": [{"state": "the surface before the step", "is": "a minimum", "energy_eV": 0.0, "lengths_Å": {"Si147–Ge10": 3.38, "Si146–Ge15": 4.24, "Si146–Si147": 2.35}, "stiff_vibrations_per_cm": [1905, 2187, 2202, 2207, 2221], "bonded_neighbours_Å": {"Ge10": "Si22 2.38, Si26 2.38, Ge9 2.56", "Ge15": "Si31 2.45, Si27 2.46, Ge16 2.50", "Si146": "H152 1.49, H151 1.49, Si147 2.35, Ge11 2.38", "Si147": "H150 1.48, H148 1.48, H149 1.53, Si146 2.35"}, "loewdin_charges_e": {"Ge10": 0.17, "Ge15": -0.16, "Si146": 0.28, "Si147": 0.45, "mean of all atoms": 0.04}, "gap_eV": {"r²SCAN+rVV10": 0.99, "HSE06-D3(BJ)": 1.39}, "band_edges_from_the_vacuum_eV": {"r²SCAN+rVV10": {"highest_filled": -5.2, "lowest_empty": -4.21}, "HSE06-D3(BJ)": {"highest_filled": -5.36, "lowest_empty": -3.97}}, "dipole_e_Å": 0.14}, {"state": "the path's start", "is": "a minimum", "energy_eV": 0.04, "lengths_Å": {"Si147–Ge10": 3.44, "Si146–Ge15": 4.65, "Si146–Si147": 2.34}}, {"state": "the saddle", "is": "a saddle", "energy_eV": 2.29, "lengths_Å": {"Si147–Ge10": 2.96, "Si146–Ge15": 2.48, "Si146–Si147": 3.39}, "angles_deg": {"Si146–Si147–Ge10": 100, "Si147–Si146–Ge15": 154}, "imaginary_wavenumber_per_cm": 77, "stiff_vibrations_per_cm": [1672, 2052, 2084, 2176, 2211], "bonded_neighbours_Å": {"Ge10": "H149 1.80, Si22 2.38, Si26 2.40, Si147 2.96, Ge9 2.59", "Ge15": "Si31 2.40, Si27 2.40, Si146 2.48, Ge16 2.57", "Si146": "H152 1.49, H151 1.49, Ge11 2.43, Ge15 2.48", "Si147": "H148 1.51, H150 1.51, H149 1.59, Ge10 2.96"}, "loewdin_charges_e": {"Ge10": 0.14, "Ge15": -0.08, "Si146": 0.4, "Si147": 0.15, "mean of all atoms": 0.04}, "gap_eV": {"r²SCAN+rVV10": 0.32, "HSE06-D3(BJ)": 0.52}, "dipole_e_Å": -0.12}, {"state": "the path's end", "is": "a minimum", "energy_eV": 0.16, "lengths_Å": {"Si147–Ge10": 2.38, "Si146–Ge15": 2.44, "Si146–Si147": 4.13}, "stiff_vibrations_per_cm": [2151, 2178, 2188, 2212, 2220], "bonded_neighbours_Å": {"Ge10": "Si147 2.38, Si22 2.39, Si26 2.40, Ge9 2.52", "Ge15": "Si27 2.40, Si31 2.42, Si146 2.44, Ge16 2.50", "Si146": "H151 1.49, H152 1.49, Ge15 2.44, Ge11 2.44", "Si147": "H149 1.48, H148 1.48, H150 1.49, Ge10 2.38"}, "loewdin_charges_e": {"Ge10": -0.07, "Ge15": -0.07, "Si146": 0.4, "Si147": 0.43, "mean of all atoms": 0.04}, "moments_muB": {"cell": 0.0, "Ge16": -0.54, "Ge9": 0.51}, "gap_eV": {"r²SCAN+rVV10": 0.59, "HSE06-D3(BJ)": 0.94}, "dipole_e_Å": 0.05}]}, "structures": {"about": "Positions in Å of the reacting groups and the atoms that hold them, with the vacuum along +z. The slab is periodic in its plane, so two bonded atoms may be printed a cell apart. The minima and saddles are r²SCAN+rVV10's.", "the path's start": "Ge9 0.55 7.69 15.45; Ge10 2.99 7.69 14.68; Ge11 8.41 7.70 15.04; Ge15 8.68 11.57 14.63; Ge16 11.06 11.51 15.40; Si22 3.76 5.63 13.78; Si26 3.76 9.74 13.76; Si27 7.78 9.58 13.71; Si31 7.76 13.59 13.80; Si146 7.41 7.91 17.19; Si147 5.17 7.22 17.30; H148 4.57 7.44 18.64; H149 4.29 8.00 16.33; H150 5.06 5.79 16.93; H151 8.12 7.05 18.18; H152 7.53 9.33 17.62", "the saddle": "Ge9 0.59 7.69 15.47; Ge10 3.11 7.67 14.92; Ge11 8.38 7.87 15.04; Ge15 8.43 11.25 15.13; Ge16 10.98 11.40 15.30; Si22 3.72 5.66 13.80; Si26 3.78 9.67 13.79; Si27 7.86 9.61 13.47; Si31 7.64 13.18 13.92; Si146 7.34 9.51 16.52; Si147 5.01 7.13 17.14; H148 4.02 6.08 17.59; H149 3.98 8.13 16.43; H150 5.56 6.42 15.92; H151 7.49 9.54 17.99; H152 5.93 9.69 16.09", "the path's end": "Ge9 0.80 7.69 15.01; Ge10 3.32 7.68 15.02; Ge11 8.39 7.89 15.05; Ge15 8.40 11.32 15.05; Ge16 10.89 11.51 14.99; Si22 3.74 5.67 13.79; Si26 3.79 9.70 13.81; Si27 7.87 9.61 13.47; Si31 7.73 13.34 13.89; Si146 7.50 9.61 16.53; Si147 4.02 7.52 17.28; H148 3.18 6.53 17.99; H149 3.90 8.84 17.97; H150 5.44 7.07 17.33; H151 7.78 9.60 18.00; H152 6.03 9.63 16.33"}, "notes_on_the_results": {"doubts": ["A further relaxation, which began with an unpaired electron on each lone dangling bond, lowered the path's end by 0.38 eV in r²SCAN+rVV10, and the values use that form. The way to it wasn't calculated, and any other state with two such bonds may be too high by about as much.", "Another proposed path, which might be lower, came to nothing in DFT. A fragment took another site first."]}, "run_times": ["relaxations with the learned potential PET-MAD and D3(BJ) (152 atoms): 59 s on 8 vCPUs (AMD EPYC).", "r²SCAN+rVV10 relaxation in our DFT code, with the learned potential PET-MAD choosing the steps, 15 runs (152 to 154 atoms): 76 to 627 s each on 16 vCPUs (AMD EPYC, Intel Xeon).", "r²SCAN+rVV10 single point in our DFT code, with a search for lower electronic states, 17 runs (152 atoms): 83 to 499 s each on 16 vCPUs (AMD EPYC, Intel Xeon).", "search for the step's paths with the learned potential PET-MAD and D3(BJ) (152 atoms): 5,889 s on 16 vCPUs (AMD EPYC).", "r²SCAN+rVV10 search for saddles and their ends in our DFT code, with the learned potential PET-MAD choosing the steps (152 atoms): 6,492 s on 16 vCPUs (AMD EPYC).", "rev-vdW-DF2 single point in our DFT code, with a search for lower electronic states, 2 runs (152 atoms): 76 to 151 s each on 16 vCPUs (AMD EPYC, Intel Xeon).", "RPBE single point in our DFT code, with a search for lower electronic states, 2 runs (152 atoms): 56 to 61 s each on 16 vCPUs (AMD EPYC).", "HSE06-D3(BJ) single point in our DFT code, with a search for lower electronic states (152 atoms): 24 s on one H100.", "rev-vdW-DF2 single points on 2 structures in our DFT code, with a search for lower electronic states (152 atoms): 337 s on 16 vCPUs (AMD EPYC).", "RPBE single points on 2 structures in our DFT code, with a search for lower electronic states (152 atoms): 241 s on 16 vCPUs (AMD EPYC).", "HSE06-D3(BJ) single points on 2 structures in our DFT code, with a search for lower electronic states (152 atoms): 9,042 s on 16 vCPUs (Intel Xeon).", "r²SCAN+rVV10 force constants by finite differences in our DFT code, 3 runs (152 atoms): 1,099 to 5,877 s each on 16 vCPUs (AMD EPYC).", "search for the lowest product with the learned potential PET-MAD and D3(BJ) (152 atoms): 509 s on 16 vCPUs (AMD EPYC).", "HSE06-D3(BJ) single point in our DFT code, with a search for lower electronic states (152 atoms): 797 s on 16 vCPUs (AMD EPYC)."]}